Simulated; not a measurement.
{"formula": "MnNbS4", "space_group": "C2/m", "property": "plasma frequency and Fermi velocity", "method": {"name": "r²SCAN+rVV10", "program": "The DFT code and BoltzTraP2 26.3.1", "known_error": "In our tests on 28 metals, its plasma frequencies missed the measured ones by 13% in the median and were mostly too high, most of all in the magnets Fe and FeSn, at 1.7 and 2.6 times the measured."}, "notes": ["BoltzTraP2 interpolated the bands from 463 irreducible k-points. The sums over the Fermi surface are at 300 K, without spin–orbit coupling. The plasma frequency is Drude's, unscreened. All electrons are taken to have one mean free path λ, which isn't calculated. Correlations that make electrons heavier are left out.", "These are the figures of the magnetic order that is given, and can change much with that order.", "The remaining notes are on the crystal's structure and ground state.", "Without a U, r²SCAN+rVV10 can turn an insulating sulfide or selenide with moments into a metal, as r²SCAN did GaV₄S₈ in our tests, though most such metals had no gap in HSE06 either.", "r²SCAN+rVV10 can give a metal moments that are too large, or that the real one lacks, and can choose the wrong order."], "values": {"plasma_frequency_eV": 2.46, "rms_fermi_velocity_1e5_m_per_s": 3.77, "resistivity_times_mean_free_path_1e-16_ohm_m2": 33.3, "lowest_plasma_frequency_eV": 1.08, "highest_plasma_frequency_eV": 3.22, "resistivity_times_mean_free_path_along_best_axis_1e-16_ohm_m2": 19.9, "resistivity_times_mean_free_path_along_worst_axis_1e-16_ohm_m2": 139, "spin_polarisation_of_current_percent": 46}, "structure": {"cell": {"a": 12.9, "b": 3.441, "c": 5.93, "beta": 117.79}, "sites": [["Mn", "2a", 0, 0, 0], ["Nb", "2d", 0, 0.5, 0.5], ["S", "4i", 0.1246, 0, 0.4469], ["S", "4i", 0.3782, 0, 0.041]], "relaxed_in": "r²SCAN+rVV10", "starting_structure": "a calculated one from the Alexandria database"}, "ground_state": {"method": "r²SCAN+rVV10", "program": "dft", "energy_above_hull_meV_per_atom": 74, "magnetic_order": "ferromagnetic"}, "notes_on_the_results": {"notes": ["The plasma frequency is 3.22 eV along b, 2.57 at 2° from c and 1.08 at 2° from the normal to the bc plane, with a root mean square of 2.46.", "The resistivity times λ is 19.9 × 10⁻¹⁶ Ω m² along b, 30.8 at 3° from c and 139 at 3° from the normal to the bc plane, with a harmonic mean of 33.3.", "The mean plasma frequency is 2.10 eV for the majority spin and 1.28 eV for the minority spin, which add in squares. In these sums the two spins have 0.21 and 0.11 states per eV and atom, with root-mean-square velocities of 3.97 and 3.34 × 10⁵ m/s. With one relaxation time, the current's spin polarisation is 46%, in favour of the majority spin."]}, "run_times": {"this_property": ["r²SCAN+rVV10 single point with band energies, 3 runs (6 atoms, 784 k-points, spin-polarised): from 13 s (bands at 176 k-points) to 40 s (bands at 463 k-points) on 16 vCPUs, summing to 70 s.", "BoltzTraP2, band interpolation and Boltzmann transport, 2 runs (6 atoms, 5 bands): 5 s (176 irreducible k-points) and 6 s (463 irreducible k-points) on 4 vCPUs (Intel Xeon).", "Together these used 19 vCPU-minutes."]}}